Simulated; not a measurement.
{"formula": "Cs2W3O9(TeO3)", "space_group": "P6_3", "property": "relaxed structure and ground state", "method": {"name": "vdW-DF3-opt2", "program": "VASP 6.6.1", "in_general": "The crystal is relaxed with density functional theory in VASP, a plane-wave PAW code, using vdW-DF3-opt2, a nonlocal van der Waals functional, with spin. DFT starts from a learned potential's guess (PET-MAD or PET-OMat) where that lies near the starting structure, and from the starting structure too where the guess goes far. A few collinear magnetic orders are tried wherever a moment survives, and the relaxation keeps the starting symmetry unless such an order lowers it. All this is at 0 K, for perfectly ordered crystals, without zero-point energy, spin–orbit coupling or a Hubbard U. VASP gives the energies, forces and stresses, and our own optimiser moves the atoms and the cell, with the stress corrected for the finite cutoff."}, "values": {"volume_Å3_per_atom": 16.03, "density_g_per_cm3": 6.54, "formation_energy_eV_per_atom": -2.196, "band_gap_eV": 2.77, "least_direct_gap_eV": 2.79, "magnetic_order": "none"}, "structure": {"cell": {"a": 7.362, "c": 12.294}, "sites": [["Cs", "2b", "1/3", "2/3", 0], ["Cs", "2b", "1/3", "2/3", 0.3561], ["W", "6c", 0.1489, 0.338, 0.6629], ["Te", "2a", 0, 0, 0.4219], ["O", "6c", 0.0901, 0.5484, 0.6267], ["O", "6c", 0.1219, 0.248, 0.1727], ["O", "6c", 0.1263, 0.8635, 0.4972], ["O", "6c", 0.1946, 0.3847, 0.8039]], "relaxed_in": "vdW-DF3-opt2", "starting_structure": "a measured one from the Crystallography Open Database", "before_relaxation": {"space_group": "P6_3", "cell": {"a": 7.328, "c": 12.408}, "sites": [["Cs", "2b", "1/3", "2/3", 0], ["Cs", "2b", "1/3", "2/3", 0.3569], ["W", "6c", 0.1459, 0.3387, 0.6635], ["Te", "2a", 0, 0, 0.4269], ["O", "6c", 0.0883, 0.5483, 0.6253], ["O", "6c", 0.1226, 0.2493, 0.1731], ["O", "6c", 0.1284, 0.8664, 0.4988], ["O", "6c", 0.1942, 0.39, 0.8012]]}}, "measured": ["Measured at an unlisted temperature: a = 7.328 Å and c = 12.408 Å (Zhao et al., Crystal Growth & Design, 2015; COD 4513481). The relaxed volume is the same. In the measured cell, the relaxed fractional coordinates put every atom within 0.07 Å of its measured place."], "notes_on_the_results": {"notes": ["Relaxed Cs₂W₃O₉(TeO₃): space group P6_3, 36 atoms in the primitive cell, 16.03 Å³ per atom, 6.54 g/cm³", "Neighbours: Cs1 has 9 O (3 at 3.01, 3 at 3.12 and 3 at 3.41 Å) [6 more O at 3.67 to 3.75 Å]. Cs2 has 15 O (3 at 3.11 and 12 at 3.49 to 3.77 Å) [3 more O at 3.90 Å]. W has 6 O at 1.77 to 2.10 Å [WO₆ octahedron, uneven bonds, angles 81 to 100°]. Te has 3 O at 1.91 Å [TeO₃ trigonal pyramid]. O1 has 2 W at 1.86 and 2.02 Å (140° apart) and 1 Cs at 3.12 Å. O2 has 2 W at 1.85 and 2.03 Å (149° apart) and 2 Cs at 3.41 and 3.49 Å. O3 has 1 Te at 1.91 Å, 1 W at 2.10 Å (Te–O–W 132°) and 1 Cs at 3.11 Å. O4 has 1 W at 1.77 Å and 3 Cs (1 at 3.01, 1 at 3.73 and 1 at 3.77 Å). The shortest W–W distance is 3.64 Å.", "Formation energy: −2.196 eV per atom, from bcc Cs (space group Im-3m), bcc W (space group Im-3m), trigonal Te (space group P3_121) and O₂ molecules.", "Magnetism: no moments survive from a start with parallel spins.", "Band gap (vdW-DF3-opt2): 2.77 eV, indirect, from K to Γ. The least direct gap is 2.79 eV, at K."]}, "run_times": {"this_calculation": ["The learned potential PET-MAD, first guess at the structure, which DFT may not use (36 atoms): 14 s on 4 vCPUs (Intel Xeon).", "VASP, vdW-DF3-opt2 single point (36 atoms, 18 k-points, spin-polarised, light settings): 4.2 min on 32 vCPUs (AMD EPYC).", "The learned potential PET-OMat, finite-difference Hessian to precondition DFT's relaxation, 3 runs (36 atoms): 12 to 19 s each on 4 vCPUs (Intel Xeon), summing to 43 s.", "VASP, vdW-DF3-opt2 relaxation, 3 runs (36 atoms): from 6.9 min (18 k-points, 3 steps) to 15 min (48 k-points, 3 steps) on 32 vCPUs, summing to 34 min.", "VASP, vdW-DF3-opt2 single point with band energies (36 atoms, 18 k-points, bands at 33 k-points): 6.6 min on 32 vCPUs (Intel Xeon).", "Together these used 24 vCPU-hours."]}}